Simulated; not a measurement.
{"material": "an amorphous solid of 57.5% SiO₂, 18.3% CaO, 9.9% MgO, 11.0% Na₂O, 3.3% Li₂O by moles", "nominal_atomic_percent": {"Ca": 6.72, "Li": 2.4, "Mg": 3.66, "Na": 8.09, "O": 57.96, "Si": 21.17}, "how_its_cells_were_made": "The learned potential PET-MAD-S 1.6 cooled 6 melts of about 100 atoms (starting temperature 3900 to 4200 K) at 110 to 120 K/ps, with its pressure corrected to DFT's, to 45% of their starting temperature, and then to 300 K in a few ps. VASP, in r²SCAN+rVV10 without spin, then relaxed each glass's atoms and volume at 0 K. Springs kept the hot anions from pairing. So fast a quench leaves more disorder than a real glass has, and the composition may really crystallise or unmix.", "cell": "Number 3 of 6. One cell's values scatter about the glass's.", "atoms_in_the_cell": {"Ca": 6, "Li": 3, "Mg": 4, "Na": 9, "O": 58, "Si": 21}, "structure": {"method": "A learned potential's quench, last relaxed in r²SCAN+rVV10 by our DFT code.", "cubic_cell_side_angstrom": 11.134, "positions_angstrom": {"Ca": [[5.43, 3.15, 1.26], [8.93, 1.63, 10.08], [0.47, 7.62, 0.97], [8.08, 4.42, 10.96], [7.94, 6.19, 5.35], [5.68, 0.78, 10.07]], "Li": [[10.91, 0.01, 7.7], [8.11, 3.77, 2.68], [10.18, 4.11, 4.99]], "Mg": [[1.16, 10.09, 2.88], [1.89, 4.35, 3.85], [0.56, 3.31, 1.1], [0.37, 5.96, 6.7]], "Na": [[10.25, 8.21, 9.01], [7.24, 9.52, 4.76], [5.29, 4.97, 8.51], [6.24, 7.91, 10.93], [2.22, 0.78, 10.68], [4.95, 3.72, 4.44], [4.65, 7.54, 5.03], [4.75, 9.14, 1.88], [0.08, 4.83, 9.45]], "O": [[9.06, 0.17, 0.68], [0.98, 5.99, 4.86], [1.32, 10.35, 6.92], [3.54, 5.24, 10.05], [7.37, 0.96, 5.05], [7.16, 7.42, 2.15], [0.83, 8.22, 3.18], [7.57, 9.84, 7.01], [7.39, 0.75, 8.65], [9.78, 5.08, 6.55], [3.35, 3.39, 8.28], [0.45, 10.01, 0.93], [0.91, 0.53, 4.76], [7.37, 11.12, 2.74], [7.03, 2.41, 11.02], [10.72, 0.4, 2.73], [2.59, 6.64, 0.97], [9.3, 4.93, 3.66], [3.49, 4.44, 2.49], [6.36, 7.59, 6.38], [8.86, 9.18, 1.8], [9.78, 4.04, 1.24], [9.85, 2.09, 4.66], [9.63, 10.46, 8.83], [9.68, 6.73, 1.83], [7.87, 7.86, 8.52], [6.67, 5.98, 9.99], [6.1, 5.77, 4.05], [0.5, 7.82, 7.29], [1.76, 1.77, 6.95], [1.27, 6.91, 10.01], [9.31, 3.44, 8.81], [3.4, 0.1, 5.5], [5.02, 0.97, 3.68], [3.85, 7.85, 10.17], [2.24, 8.33, 5.4], [3.05, 8.64, 7.83], [1.59, 3.54, 10.54], [6.87, 4.85, 1.65], [0.65, 5.21, 2.25], [1.12, 4.37, 7.43], [3.75, 10.52, 9.75], [9.3, 0.66, 6.75], [3.02, 6.78, 3.54], [5.55, 9.02, 8.57], [0.81, 2.75, 3.21], [6.6, 10.12, 0.43], [8.77, 7.9, 4.19], [6.77, 2.65, 3.11], [5.08, 9.53, 4.15], [4.05, 2.57, 10.65], [0.08, 1.49, 0.32], [8.18, 3.09, 6.38], [9.33, 6.1, 9.67], [7.59, 5.24, 7.74], [2.91, 3.71, 5.53], [4.92, 6.62, 1.78], [3.0, 10.58, 2.89]], "Si": [[8.83, 4.16, 7.48], [6.31, 6.07, 2.5], [2.77, 6.63, 10.45], [7.86, 10.41, 1.36], [8.41, 10.93, 7.9], [0.02, 1.53, 3.83], [3.47, 6.01, 2.18], [7.89, 6.32, 9.02], [10.16, 5.2, 2.34], [2.29, 3.39, 6.99], [1.62, 7.32, 4.23], [4.09, 10.77, 4.05], [8.64, 1.7, 5.71], [6.74, 8.55, 7.56], [3.06, 3.62, 9.93], [3.98, 9.1, 9.09], [1.73, 8.73, 6.9], [1.94, 0.46, 6.03], [8.68, 7.79, 2.62], [6.63, 1.16, 3.59], [10.67, 0.19, 1.06]]}}, "density": {"method": "The volume that VASP's r²SCAN+rVV10 gave after the learned potential's quench.", "known_error": "It was 4% from the measured density (root mean square) in 45 oxide glasses and dense films.", "g_per_cm3": 2.51}, "thermal_conductivity": {"method": "Calculated by the harmonic theory of Allen and Feldman, in r²SCAN+rVV10 without spin, by our plane-wave PAW DFT code. That relaxed the cell's atoms again at its volume, to 0.003 eV/Å, and found its force constants by perturbation theory, at 500 eV and Γ. They were interpolated to 4×4×4 wavevectors, with the long-ranged forces of the Born charges. A mode's diffusivity sums its couplings to the others by the heat flux, and we gave that sum's delta function a Gaussian's standard deviation of 1.2 meV, which is four spacings of the lower half of the modes. The modes have Bose–Einstein statistics, and the structure is frozen at every temperature. Anharmonicity, the long free paths of sound waves, any electrons' heat and a film's interfaces are left out.", "known_error": "It usually reads low, and it failed its check on films. For about 55 bulk oxide glasses at room temperature, it gave a median 0.8 of the measured value, and 0.65 to 1.1 for eight in ten. About a quarter of those were measured as diffusivities, which we multiplied by our own heat capacities. For 19 oxide and nitride films the median was 0.8 too, but that range was 0.5 to 1.6, and it predicted the changes between one laboratory's films no better than assuming none. In–Zn and In–Ga–Zn oxides read 0.45 to 0.75, and no oxide of Hf or Zr could be checked. Other temperatures are nearly unchecked, and the cold values can be much lower still, as Si₃N₄'s was at 100 K.", "at_300_k_w_per_m_k": 0.857, "along_x_y_and_z_at_300_k_w_per_m_k": [0.826, 0.916, 0.829], "by_temperature_w_per_m_k": {"100 K": 0.463, "150 K": 0.626, "200 K": 0.733, "250 K": 0.805, "300 K": 0.857, "400 K": 0.926, "500 K": 0.969, "600 K": 0.996}}, "dielectric_response": {"method": "Perturbation theory in r²SCAN+rVV10 by our DFT code, on a shifted 2×2×2 mesh, with the ions' part from the harmonic modes at Γ. One soft mode can dominate that part in a cell.", "known_error": "These weren't themselves checked against measurements. In 356 oxide cells both constants were a median 2% above those of a method in VASP, whose static constant erred by about 25% against measured oxides. That one was 1.6 to 1.8 times too high for five of nine films with much La or Zr, and only 0.4 to 0.6 of the four highest measured constants, those of Nb₂O₅, SrTa₂O₆, LaLuO₃ and a bismuth borate.", "electronic_dielectric_constant": 2.4, "static_dielectric_constant": 6.89, "mean_born_charges_e": {"Ca": 2.24, "Li": 1.01, "Mg": 1.96, "Na": 1.08, "O": -1.68, "Si": 3.02}}, "run_times": ["r²SCAN+rVV10 relaxation, perturbation theory with a field and Allen–Feldman sums in our DFT code (101 atoms): 537 s on 16 vCPUs (AMD EPYC)."]}